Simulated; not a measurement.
{"material": "Cu(111) on MgTiO₃(0001) (ilmenite structure)", "family": "metal films on oxides and halides", "design": {"metal": "Cu(111)", "substrate": "MgTiO3(0001)"}, "interface": "Cu(111) on MgTiO₃(0001) (ilmenite structure)", "metal_structure": "fcc", "model": "A clean film on a clean face, at 0 K. It is strained to a common cell with at least six of its atoms to a layer, and never to a smaller one or a multiple of that, even where the two lattices match, so it usually meets the face at many different sites. The work of adhesion is the work to part them, or twice the metal's surface energy if that is less. The contact angle follows from it by the Young–Dupré equation.", "method": "r²SCAN+rVV10 with PAW at 450 eV, in the DFT code. The learned potential PET-MAD searched for the face's reconstruction and the film's placing, and DFT relaxed the lowest that it found, with the ceramic's lower half held and the film's outer layers rigid. There is no dipole correction. Each material's crystal and surface energy, and an insulator's band edges, were calculated once beforehand, and aren't among this design's timed runs.", "check_against_measurements": {"summary": "The work of adhesion was compared with published wetting, mostly read at second hand (Harding 1970, Ogino 1973, Li 1992, Gladkikh 2015, and others). Nearly all is of liquid drops, whose works were divided by 0.78, the median ratio of the liquids' measured tensions to the calculated surface energies. On 46 pairs, changes were 0.73 J/m² off, against 0.84 for predicting none, but changes of substrate alone were no better than predicting none, and Fe, Co and Ni on silica came out about 1 J/m² too low. So the least change is supported only for a change of metal. A single contact angle, fitted to all pairs, does better, at 0.60. Pairs that reacted in the laboratory were left out, though some are allowed here, such as Ti on MgO. The angle was not scored, and the height and the barrier are unchecked. Three pairs that were found later, on Y₂O₃ and BaTiO₃, were missed by 0.4 to 0.6 J/m², and leave those figures nearly as they are. Only 16 of the listed crystals were compared, so the rest are unchecked, as are films of Sb, Bi and compounds.", "properties": {"work of adhesion": {"bar": "missed, with an error in a change of 0.73 J/m² where at most 0.45 was allowed, and 73% of signs right where 80% were needed", "least_change_taken_as_resolved": "0.8 J/m²"}}, "failed": {"a work of adhesion's change between two substrates": "an error in a change of 0.68 J/m², against a bar of 0.45 and 0.60 for predicting no change"}}, "known_limit": "The work to part is the strained film's, while the metal's surface energy is the unstrained one. The contact angle, the cap on the work of adhesion and any interface energy therefore mix the two, and may be biased where the strain changes the film's area by over 5%, as it does in this cell. The size of that bias wasn't calculated.", "warnings": ["There is no Hubbard U, and no spin unless the metal is a magnet, so electrons that pass to the oxide's cations are poorly described."], "caution": "Some of these results are doubtful; see the notes after them.", "work_of_adhesion_J_per_m2": 0.83, "work_to_part_J_per_m2": 0.83, "work_to_part_before_sides_relax_J_per_m2": 1.38, "work_to_part_by_PET_MAD_J_per_m2": 0.54, "given_back_as_sides_relax_J_per_m2": {"film": 0.32, "ceramic": 0.22}, "contact_angle_degrees": 124, "metal_surface_energy_J_per_m2": 1.85, "ceramic_surface_energy_mean_of_both_faces_J_per_m2": 1.4, "first_layer_above_highest_ceramic_atom_angstrom": 2.28, "first_layer_to_nearest_ceramic_atom": {"Cu–Mg": {"least_angstrom": 2.68, "mean_angstrom": 2.96, "film_atoms": 13, "film_atoms_near_the_least": 9, "near_means_within_angstrom": 0.35}, "Cu–O": {"least_angstrom": 2.04, "mean_angstrom": 3.08, "film_atoms": 13, "film_atoms_near_the_least": 3, "near_means_within_angstrom": 0.35}, "Cu–Ti": {"least_angstrom": 3.3, "mean_angstrom": 4.16, "film_atoms": 13, "film_atoms_near_the_least": 3, "near_means_within_angstrom": 0.35}}, "in_the_top_angstrom_of_a_cell_of_the_bare_face": "1 Mg and 3 O", "area_angstrom2": 66.1, "film_principal_strains": [-0.0378, -0.0378], "angle_as_laid_between_film_shortest_in_plane_bond_and_face_shortest_repeat_degrees": 16.1, "k_mesh": [4, 4, 1], "electron_barrier_with_HSE06_edges_eV": 2.4, "ceramic_HSE06_gap_on_its_mesh_eV": 5.34, "barrier_range_over_the_middle_atoms_eV": 0.19, "barrier_definition": "The bulk's HSE06 conduction edge, lined up on the electrostatic potential at the slab's middle atoms, less the slab's r²SCAN+rVV10 Fermi level. The range is the span of those atoms' line-ups. That span is between single sites of a thin, relaxed slab, and isn't the mean's error. In 173 test designs the innermost atoms alone moved the mean by at most about 0.25 eV.", "bulk_HSE06_and_r2SCAN_edges_seconds_on_16_CPUs": 20, "crystals": ["MgTiO₃ is indexed in R-3, with a = 5.043 Å, c = 13.833 Å, as DFT relaxed it. It started from the Crystallography Open Database's entry 9003758, which PET-MAD relaxed first."], "structure_relaxed_by_PET_MAD": {"cell_angstrom": [[-7.565, 4.368, 0.0], [-7.565, -4.368, 0.0], [0.0, 0.0, 27.448]], "elements": ["Mg", "Mg", "Mg", "O", "O", "O", "O", "O", "O", "O", "O", "O", "Ti", "Ti", "Ti", "Ti", "Ti", "Ti", "O", "O", "O", "O", "O", "O", "O", "O", "O", "Mg", "Mg", "Mg", "Mg", "Mg", "Mg", "O", "O", "O", "O", "O", "O", "O", "O", "O", "Ti", "Ti", "Ti", "Ti", "Ti", "Ti", "O", "O", "O", "O", "O", "O", "O", "O", "O", "Mg", "Mg", "Mg", "Cu", "Cu", "Cu", "Cu", "Cu", "Cu", "Cu", "Cu", "Cu", "Cu", "Cu", "Cu", "Cu", "Cu", "Cu", "Cu", "Cu", "Cu", "Cu", "Cu", "Cu", "Cu", "Cu", "Cu", "Cu", "Cu", "Cu", "Cu", "Cu", "Cu", "Cu", "Cu", "Cu", "Cu", "Cu", "Cu", "Cu", "Cu", "Cu", "Cu", "Cu", "Cu", "Cu", "Cu", "Cu", "Cu", "Cu", "Cu", "Cu", "Cu", "Cu", "Cu"], "positions_angstrom": [[-7.568, 1.453, 5.5], [-2.524, 1.453, 5.5], [-12.611, 1.453, 5.5], [-6.596, 3.042, 5.79], [-9.117, -1.325, 5.79], [-4.074, -1.325, 5.79], [-4.386, 1.501, 5.789], [-6.908, -2.867, 5.789], [-9.43, 1.501, 5.789], [-11.72, -0.183, 5.789], [-6.676, -0.183, 5.789], [-1.633, -0.183, 5.789], [-10.088, -0.002, 6.62], [-5.045, -0.002, 6.62], [-7.567, 4.366, 6.62], [-5.045, 2.91, 7.114], [-7.566, -1.457, 7.114], [-10.088, 2.91, 7.114], [-13.564, -0.074, 7.987], [-8.52, -0.074, 7.987], [-3.477, -0.074, 7.987], [-5.765, 1.392, 7.987], [-8.286, -2.975, 7.987], [-10.808, 1.392, 7.987], [-10.935, -1.322, 7.987], [-5.892, -1.322, 7.987], [-8.414, 3.046, 7.987], [-7.565, 1.456, 8.915], [-2.522, 1.456, 8.915], [-5.043, -2.912, 8.915], [-10.087, -0.01, 9.487], [-5.036, 0.007, 9.488], [-0.011, 0.005, 9.487], [-9.13, 1.55, 10.395], [-4.062, 1.537, 10.47], [-6.61, -2.832, 10.409], [-6.864, 0.054, 10.395], [-1.822, 0.08, 10.466], [-11.893, 0.056, 10.414], [-6.701, 2.764, 10.397], [-9.246, -1.618, 10.465], [-4.19, -1.595, 10.41], [-5.07, 2.926, 11.29], [-7.542, -1.444, 11.285], [-10.086, 2.884, 11.286], [-7.564, 1.451, 11.77], [-2.524, 1.458, 11.808], [-12.609, 1.457, 11.768], [-11.015, -1.558, 12.741], [-6.024, -1.585, 12.588], [-8.535, 2.78, 12.59], [-13.266, -0.058, 12.589], [-8.235, -0.051, 12.588], [-3.228, -0.028, 12.733], [-5.931, 1.626, 12.591], [-8.439, -2.787, 12.723], [-10.973, 1.646, 12.588], [-10.045, 0.101, 13.214], [-5.146, -0.012, 13.224], [-7.504, 4.274, 13.219], [-13.969, 1.172, 15.731], [-16.176, 1.885, 14.765], [-11.114, -1.845, 14.802], [-17.992, 0.033, 14.774], [-13.38, -1.19, 15.681], [-12.621, -3.525, 15.785], [-12.136, 2.847, 15.735], [-15.782, -0.418, 15.791], [-15.084, -2.881, 15.656], [-6.914, -0.845, 15.689], [-17.404, -2.247, 15.687], [-9.305, -0.341, 15.78], [-11.592, 0.428, 15.738], [-13.516, 2.502, 17.799], [-8.312, -1.258, 17.786], [-10.612, -0.607, 17.82], [-10.027, -2.898, 16.764], [-12.961, 0.138, 17.797], [-12.309, -2.21, 17.781], [-19.286, -0.16, 17.82], [-15.331, 0.836, 17.83], [-14.696, -1.54, 17.777], [-14.101, -3.892, 17.783], [-17.047, -0.832, 17.8], [-8.872, 1.134, 17.778], [-11.192, 1.8, 17.799], [-5.573, -0.535, 19.892], [-7.901, 0.137, 19.892], [-10.229, 0.809, 19.892], [-9.647, -1.543, 19.892], [-12.556, 1.48, 19.892], [-11.974, -0.871, 19.892], [-11.392, -3.223, 19.892], [-14.884, 2.152, 19.892], [-14.302, -0.199, 19.892], [-13.72, -2.551, 19.892], [-16.63, 0.473, 19.892], [-16.048, -1.879, 19.892], [-18.376, -1.207, 19.892], [-13.914, 1.145, 21.948], [-16.242, 1.816, 21.948], [-11.004, -1.879, 21.948], [-17.988, 0.137, 21.948], [-13.332, -1.207, 21.948], [-12.75, -3.559, 21.948], [-12.168, 2.824, 21.948], [-15.66, -0.535, 21.948], [-15.078, -2.887, 21.948], [-6.931, -0.871, 21.948], [-17.406, -2.215, 21.948], [-9.259, -0.199, 21.948], [-11.586, 0.473, 21.948]]}, "structure_relaxed_by_DFT": {"cell_angstrom": [[-7.565, 4.368, 0.0], [-7.565, -4.368, 0.0], [0.0, 0.0, 27.448]], "elements": ["Mg", "Mg", "Mg", "O", "O", "O", "O", "O", "O", "O", "O", "O", "Ti", "Ti", "Ti", "Ti", "Ti", "Ti", "O", "O", "O", "O", "O", "O", "O", "O", "O", "Mg", "Mg", "Mg", "Mg", "Mg", "Mg", "O", "O", "O", "O", "O", "O", "O", "O", "O", "Ti", "Ti", "Ti", "Ti", "Ti", "Ti", "O", "O", "O", "O", "O", "O", "O", "O", "O", "Mg", "Mg", "Mg", "Cu", "Cu", "Cu", "Cu", "Cu", "Cu", "Cu", "Cu", "Cu", "Cu", "Cu", "Cu", "Cu", "Cu", "Cu", "Cu", "Cu", "Cu", "Cu", "Cu", "Cu", "Cu", "Cu", "Cu", "Cu", "Cu", "Cu", "Cu", "Cu", "Cu", "Cu", "Cu", "Cu", "Cu", "Cu", "Cu", "Cu", "Cu", "Cu", "Cu", "Cu", "Cu", "Cu", "Cu", "Cu", "Cu", "Cu", "Cu", "Cu", "Cu", "Cu", "Cu"], "positions_angstrom": [[-7.568, 1.453, 5.5], [-2.524, 1.453, 5.5], [-12.611, 1.453, 5.5], [-6.596, 3.042, 5.79], [-9.117, -1.325, 5.79], [-4.074, -1.325, 5.79], [-4.386, 1.501, 5.789], [-6.908, -2.867, 5.789], [-9.43, 1.501, 5.789], [-11.72, -0.183, 5.789], [-6.676, -0.183, 5.789], [-1.633, -0.183, 5.789], [-10.088, -0.002, 6.62], [-5.045, -0.002, 6.62], [-7.567, 4.366, 6.62], [-5.045, 2.91, 7.114], [-7.566, -1.457, 7.114], [-10.088, 2.91, 7.114], [-13.564, -0.074, 7.987], [-8.52, -0.074, 7.987], [-3.477, -0.074, 7.987], [-5.765, 1.392, 7.987], [-8.286, -2.975, 7.987], [-10.808, 1.392, 7.987], [-10.935, -1.322, 7.987], [-5.892, -1.322, 7.987], [-8.414, 3.046, 7.987], [-7.565, 1.456, 8.915], [-2.522, 1.456, 8.915], [-5.043, -2.912, 8.915], [-10.083, -0.009, 9.479], [-5.033, 0.008, 9.48], [-0.008, 0.005, 9.479], [-9.128, 1.553, 10.387], [-4.06, 1.537, 10.467], [-6.611, -2.831, 10.404], [-6.863, 0.054, 10.385], [-1.816, 0.083, 10.465], [-11.888, 0.058, 10.405], [-6.695, 2.766, 10.388], [-9.243, -1.614, 10.464], [-4.185, -1.589, 10.404], [-5.068, 2.927, 11.29], [-7.536, -1.436, 11.287], [-10.079, 2.884, 11.288], [-7.559, 1.456, 11.761], [-2.517, 1.461, 11.798], [-12.604, 1.459, 11.755], [-11.007, -1.555, 12.736], [-6.021, -1.584, 12.576], [-8.527, 2.786, 12.577], [-13.257, -0.055, 12.578], [-8.23, -0.045, 12.576], [-3.218, -0.019, 12.738], [-5.924, 1.628, 12.578], [-8.443, -2.779, 12.73], [-10.968, 1.652, 12.578], [-10.039, 0.107, 13.199], [-5.139, -0.012, 13.204], [-7.497, 4.283, 13.198], [-13.966, 1.165, 15.711], [-16.174, 1.882, 14.742], [-11.124, -1.843, 14.756], [-17.996, 0.028, 14.751], [-13.383, -1.201, 15.662], [-12.634, -3.528, 15.754], [-12.149, 2.844, 15.716], [-15.776, -0.429, 15.757], [-15.094, -2.886, 15.661], [-6.929, -0.846, 15.67], [-17.409, -2.244, 15.669], [-9.314, -0.337, 15.751], [-11.6, 0.431, 15.717], [-13.528, 2.504, 17.782], [-8.315, -1.25, 17.764], [-10.619, -0.598, 17.8], [-10.042, -2.886, 16.752], [-12.966, 0.143, 17.78], [-12.319, -2.2, 17.758], [-19.297, -0.155, 17.797], [-15.342, 0.843, 17.798], [-14.71, -1.531, 17.768], [-14.104, -3.883, 17.769], [-17.06, -0.827, 17.766], [-8.879, 1.135, 17.767], [-11.201, 1.81, 17.782], [-5.575, -0.542, 19.865], [-7.902, 0.13, 19.865], [-10.23, 0.802, 19.865], [-9.648, -1.55, 19.865], [-12.558, 1.474, 19.865], [-11.976, -0.878, 19.865], [-11.394, -3.23, 19.865], [-14.885, 2.146, 19.865], [-14.303, -0.206, 19.865], [-13.722, -2.558, 19.865], [-16.631, 0.466, 19.865], [-16.049, -1.886, 19.865], [-18.377, -1.214, 19.865], [-13.916, 1.138, 21.921], [-16.243, 1.81, 21.921], [-11.006, -1.886, 21.921], [-17.989, 0.13, 21.921], [-13.334, -1.214, 21.921], [-12.752, -3.566, 21.921], [-12.17, 2.818, 21.921], [-15.661, -0.542, 21.921], [-15.079, -2.894, 21.921], [-6.932, -0.878, 21.921], [-17.407, -2.222, 21.921], [-9.26, -0.206, 21.921], [-11.588, 0.466, 21.921]]}, "notes_on_the_results": {"warnings": ["The ceramic's top, from which the height is taken, is at its highest Mg, and 0.30 Å above the bare face's. Of the atoms in its outer 1 Å, 3 of 3 Mg have risen by 0.30 Å and 3 of 9 O have risen by 0.12 to 0.13 Å. The rest have kept their heights within 0.1 Å."]}, "run_times": ["search of a film's placings with PET-MAD (112 atoms): 66 s on 16 vCPUs (AMD EPYC).", "r²SCAN+rVV10 relaxation of a slab, 5 runs (52 to 112 atoms): 69 to 521 s each on 16 vCPUs (AMD EPYC).", "r²SCAN+rVV10 levels of a slab (112 atoms): 153 s on 16 vCPUs (AMD EPYC)."]}